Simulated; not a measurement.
{"formula": "Sr2P4O12·6H2O", "space_group": "P-1", "property": "Bader charges", "method": {"name": "r²SCAN, with Bader's analysis of the density", "program": "our DFT code", "known_error": "In our tests on over 100 crystals, our DFT code's and VASP's mean charges of an element differed by 0.01 e in the median, and by about 0.3 e at most, in perchlorates, where our DFT code's match a calculation with all the electrons."}, "notes": ["Sites are numbered by element in the order of the structure's list, and are given only where an element's atoms differ by 0.05 e or more.", "A Bader charge is not an oxidation state: in a salt it's usually smaller, and in an alloy it also counts how the atoms share the space.", "Our own script averages the atoms' charges, and gives any maximum of the density on a bond between two like atoms of a non-metal or metalloid to those atoms.", "The remaining notes are on the crystal's structure and ground state.", "A real form can lie above another if it is made at high pressure or temperature. DFT can also misrank two forms, as r²SCAN puts rutile above anatase, and hcp Co above bcc.", "The gap in r²SCAN is typically 20 to 30% too narrow, by our tests."], "caution": "The crystal's structure or ground state is in some doubt; see the notes after the results.", "structure": {"cell": {"a": 6.619, "b": 7.335, "c": 8.575, "alpha": 102.09, "beta": 109.91, "gamma": 95.34}, "sites": [["Sr", "2i", 0.096, 0.254, 0.1912], ["H", "2i", 0.2308, 0.5107, 0.7409], ["H", "2i", 0.2518, 0.4664, 0.913], ["H", "2i", 0.3411, 0.3264, 0.5716], ["H", "2i", 0.2824, 0.1441, 0.8973], ["H", "2i", 0.3432, 0.5317, 0.5556], ["H", "2i", 0.4772, 0.2958, 0.0415], ["P", "2i", 0.2593, 0.8037, 0.2608], ["P", "2i", 0.3435, 0.9077, 0.6263], ["O", "2i", 0.1393, 0.8974, 0.1274], ["O", "2i", 0.195, 0.9169, 0.7227], ["O", "2i", 0.2018, 0.8875, 0.4274], ["O", "2i", 0.2426, 0.5713, 0.8577], ["O", "2i", 0.2442, 0.4127, 0.5332], ["O", "2i", 0.2354, 0.5951, 0.2239], ["O", "2i", 0.3177, 0.2591, 0.9897], ["O", "2i", 0.4813, 0.1193, 0.6759], ["O", "2i", 0.4946, 0.7677, 0.6383]], "relaxed_in": "r²SCAN", "starting_structure": "a measured one from the Crystallography Open Database"}, "values": {"mean_charges_e": {"Sr": 1.73, "H": 0.62, "P": 3.86, "O": -1.47}, "charges_of_unlike_sites_e": {"O1": -1.56, "O2": -1.55, "O3": -1.6, "O4": -1.26, "O5": -1.24, "O6": -1.56, "O7": -1.27, "O8": -1.61, "O9": -1.56}, "mean_basin_volumes_Å3": {"Sr": 16.9, "H": 1.9, "P": 3.0, "O": 17.0}}, "ground_state": {"method": "r²SCAN", "program": "our DFT code", "energy_above_hull_meV_per_atom": 25, "magnetic_order": "none"}, "notes_on_the_results": {"notes": ["The remaining notes are on the crystal's structure and ground state.", "The crystal lies 25 meV per atom above another structure of this formula, one built by analogy with a form of CaH₆P₂O₉, in space group P-1 too but with its atoms arranged differently."]}, "run_times": {"this_property": ["Our DFT code, r²SCAN single point with Bader charges (36 atoms, 112 k-points): 27 s on 16 vCPUs (AMD EPYC)."]}}